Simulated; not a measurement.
{"formula": "MnIn2SnCl6", "space_group": "R-3", "property": "Bader charges", "method": {"name": "r²SCAN+U+rVV10 (U = 1.7 eV on Mn), with Bader's analysis of the density", "program": "our DFT code", "known_error": "In our tests on over 100 crystals, our DFT code's and VASP's mean charges of an element differed by 0.01 e in the median, and by about 0.3 e at most, in perchlorates, where our DFT code's match a calculation with all the electrons."}, "notes": ["A Bader charge is not an oxidation state: in a salt it's usually smaller, and in an alloy it also counts how the atoms share the space.", "Our own script averages the atoms' charges, and gives any maximum of the density on a bond between two like atoms of a non-metal or metalloid to those atoms.", "The values leave out spin–orbit coupling.", "The remaining notes are on the crystal's structure and ground state.", "In our tests on five chlorides and bromides, the gap in r²SCAN with a U was up to 1.5 eV too narrow.", "r²SCAN+U+rVV10 can choose the wrong magnetic order, or give one to a crystal that really has none."], "structure": {"cell": {"a": 7.529, "c": 17.043}, "sites": [["Mn", "3a", 0, 0, 0], ["In", "6c", 0, 0, 0.2334], ["Sn", "3b", 0, 0, 0.5], ["Cl", "18f", 0.0319, 0.4383, 0.7526]], "relaxed_in": "r²SCAN+U+rVV10 (U = 1.7 eV on Mn)", "starting_structure": "a calculated one from the Alexandria database"}, "values": {"mean_charges_e": {"Mn": 1.46, "In": 0.82, "Sn": 1.36, "Cl": -0.74}, "mean_basin_volumes_Å3": {"Mn": 11.1, "In": 31.9, "Sn": 22.0, "Cl": 30.3}}, "ground_state": {"method": "r²SCAN+U+rVV10", "program": "our DFT code", "energy_above_hull_meV_per_atom": 65, "magnetic_order": "antiferromagnetic"}, "run_times": {"this_property": ["Our DFT code, r²SCAN+U+rVV10 single point with Bader charges (20 atoms, 108 k-points, spin-polarised): 2.1 min on 16 vCPUs (Intel Xeon)."]}}